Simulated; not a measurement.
{"formula": "NaNS2O4F2", "space_group": "P2_1/c", "property": "band gap under pressure", "method": {"name": "r²SCAN, from cells of slightly less and more volume with the shape and atoms relaxed, at 0 K", "program": "dft", "known_error": "In our tests of r²SCAN on nine mostly stiff crystals without moments, the gap's dE/d ln V was on average 1.0 eV from the measured one and its dE/dP 7 meV per GPa, though a soft crystal's error per GPa can be many times that."}, "notes": ["The remaining notes are on the crystal's structure and ground state.", "The gap in r²SCAN is typically 20 to 30% too narrow, by our tests."], "caution": "Some of these results are doubtful; see the notes after them.", "structure": {"cell": {"a": 7.424, "b": 9.132, "c": 8.859, "beta": 106.33}, "sites": [["Na", "4e", 0.2552, 0.013, 0.4364], ["N", "4e", 0.3204, 0.6993, 0.1421], ["S", "4e", 0.122, 0.725, 0.6103], ["S", "4e", 0.4893, 0.2247, 0.7688], ["O", "4e", -0.0151, 0.6656, 0.0451], ["O", "4e", 0.0951, 0.6319, 0.7314], ["O", "4e", 0.3408, 0.1727, 0.2541], ["O", "4e", 0.4933, 0.14, 0.6329], ["F", "4e", 0.1177, 0.6188, 0.4696], ["F", "4e", 0.4605, 0.1062, 0.8891]], "relaxed_in": "r²SCAN", "starting_structure": "a measured one from the Crystallography Open Database"}, "values": {"gap_slope_with_pressure_meV_per_GPa": 84.3, "gap_slope_with_log_volume_eV": -0.92, "least_direct_gap_slope_with_log_volume_eV": -0.92, "hydrostatic_bulk_modulus_GPa": 10.9}, "ground_state": {"method": "r²SCAN", "program": "dft", "energy_above_hull_meV_per_atom": 109, "band_gap_eV": 6.52, "magnetic_order": "none"}, "notes_on_the_results": {"notes": ["With 2% less and more volume (steps of 0.02 in ln V), and the shape and atoms relaxed, the pressure changes by +0.24 and −0.20 GPa, which is a bulk modulus of 10.9 GPa. Each 1% of volume changes a by 0.79%, b by 0.20% and c by 0.15%, and the angles too.", "The r²SCAN gap changes by +19 meV when squeezed and by −17 meV when stretched, so dE/d ln V is −0.92 eV and dE/dP is 84.3 meV per GPa.", "The gap stays direct, so the least direct gap has nearly the same slope.", "A slope of under 1 eV in the volume is within the method's error, so even its sign is unsure."]}, "run_times": {"this_property": ["r²SCAN relaxation in a fixed cell, 9 runs (40 atoms, 72 k-points): from 35 s (2 steps) to 3.6 min (7 steps) on 16 vCPUs (Intel Xeon), summing to 12 min.", "r²SCAN single point with band energies, 3 runs (40 atoms, 20 k-points, bands at 47 k-points): 12 to 17 s each on 16 vCPUs, summing to 44 s.", "Together these used 3.3 vCPU-hours."]}}